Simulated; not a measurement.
{"material": "amorphous SiO₂/largely crystalline HfO₂ with an oxide layer of 75% Tl and 25% Ti", "family": "dipole layers between amorphous silica and largely crystalline hafnia", "design": {"dopant": "Tl", "codopant": "Ti", "share": 25}, "added_cations_1e14_per_cm2": {"Ti": 1.81, "Tl": 5.44}, "method": "Learned potentials made this structure. NEP89 quenched the two films, and PET-MAD relaxed them, and then, with every mass set to 25 u, melted the middle of the stack at 5000 K, held it at 3200 K for 4.5 ps, cooled it to 1400 K in 9 ps and then to 100 K, and relaxed it. r²SCAN at 500 eV (PAW, Γ point, dipole correction) then relaxed it for up to 12 steps, towards 0.12 eV/Å. Atoms tagged 0 stayed where the potentials put them, and those tagged 2 moved as one body. The undoped stacks' and crystalline oxides' values were calculated beforehand in the DFT code, with the same PAW files. A threshold shift is the vacuum step of a blank, which is the same stack with a layer of HfO₂, less this stack's.", "check_against_measurements": "This method missed its check: for six elements, differences between mean shifts were 0.32 V off, where 0.25 was allowed and predicting no change gives 0.44. That supports a large change's direction, and not its size. The other quantities are unchecked. Measured with Ti alone, in other stacks: about +0.25 V for 1 nm of its oxide (Maeng et al., Applied Physics Letters 96, 082905, 2010). No measured shift was compared for Tl.", "limits": "There is no silicon channel, gate metal or fixed charge, and the layer was put at the interface by hand. The potentials have no explicit long-range electrostatics. PET-MAD's energies favour large dipoles more than r²SCAN's do, so it probably exaggerates differences between layers. The slab's free faces can set its gap. The melt's height is fixed by an assumed volume for each oxide, which the added thickness mostly repeats.", "note": "This is one small glass. Its step scatters from glass to glass by 0.6 to 1.2 V, depending on the layer, so only the mean of many is a prediction. A state's shares are as the DFT code divides it among the atoms, and another division would give other shares.", "zero_of_the_shifts": "The blank only adds HfO₂ to HfO₂, which should shift nothing, yet its vacuum step lies 0.26 ± 0.05 V from that of the stack with no layer, for an unknown cause. So the zero of these shifts is unsure by about that much, and those from the blank were mostly more negative than the measured ones.", "threshold_shift_of_all_cells_V": {"mean": -0.962, "standard_error": 0.072, "cells": 125, "mean_from_the_stack_with_no_layer": -0.69}, "r2SCAN": {"vacuum_step_hafnia_less_silica_eV": -0.962, "slab_gap_eV": 3.043, "highest_filled_state_shares": {"O": 0.62, "Si": 0.01, "Hf": 0.03, "Ti": 0.02, "Tl": 0.33}, "lowest_empty_state_shares": {"O": 0.2, "Si": 0.02, "Hf": 0.0, "Ti": 0.75, "Tl": 0.02}, "threshold_shift_V": -0.209, "largest_force_left_eV_per_angstrom": 0.178, "dopants": {"Ti": {"effective_coordination_number": 3.62, "oxygen_bond_angstrom": 1.822, "share_of_its_oxygens_on_Si": 0.33, "share_of_its_oxygens_on_Hf": 0.44}, "Tl": {"effective_coordination_number": 2.89, "oxygen_bond_angstrom": 2.558, "share_of_its_oxygens_on_Si": 0.29, "share_of_its_oxygens_on_Hf": 0.57}}, "Si_O_Si_bridges": 46, "oxygens_on_one_Si": 4, "O_O_bonds": 0}, "structure_from_the_learned_potentials": {"cell_angstrom": [10.5, 10.5, 29.0], "elements": "O O O O O Si Si O O O O O O O Si O O Si O O O Si Si Si Si O O Si O O O Si O Si O O O O O O O Si O O O Si O Si O O Si Si O O Si O Si O O Si Si O O O Si O Si O O Si O Si Hf Hf Hf Hf Hf O O O O Hf O O Hf O Hf Hf Hf O O O O Hf O Hf O O O O O O O O O O O O O O O Hf Hf O Hf O Hf O O O Hf O Hf O O O O Hf O Hf O Hf Hf Hf O O O O O O O O O Hf Ti O Tl Ti O O Tl Tl O O Tl Tl O Tl O", "tags": "111011110011111000011110100010110000011011011000010000010010110001100001212121212122212122111222111222212211211212212212111122111111212212212211111111111111111", "positions_angstrom": [[2.792, 8.529, 12.598], [2.332, 7.446, 10.242], [2.213, 4.561, 9.95], [6.349, 4.383, 5.694], [7.056, 8.971, 9.247], [2.99, 7.182, 11.695], [2.018, 4.379, 11.545], [4.594, 7.027, 11.515], [3.03, 7.819, 6.046], [0.044, 4.913, 8.425], [10.273, 0.254, 9.918], [8.232, 3.587, 11.891], [5.837, 9.824, 11.507], [6.105, 4.995, 11.27], [2.275, 9.95, 11.95], [4.617, 9.996, 6.215], [5.6, 1.878, 5.7], [1.66, 4.864, 8.481], [2.139, 3.711, 7.449], [8.306, 5.269, 9.976], [8.493, 9.769, 11.579], [7.346, 4.14, 10.626], [2.446, 8.776, 9.31], [7.954, 4.515, 5.958], [5.937, 6.539, 10.823], [3.749, 8.804, 8.395], [10.024, 2.492, 7.38], [2.183, 3.877, 5.828], [6.709, 2.984, 9.704], [4.959, 3.397, 7.774], [0.672, 9.965, 12.278], [9.687, 3.025, 11.397], [3.728, 3.622, 5.398], [8.817, 10.15, 6.095], [9.662, 0.844, 5.363], [1.021, 2.878, 5.232], [1.15, 9.013, 8.393], [5.352, 2.039, 12.661], [6.055, 6.589, 9.215], [2.187, 6.271, 7.886], [0.502, 3.856, 11.843], [4.02, 1.998, 11.793], [5.723, 0.973, 8.173], [9.666, 8.228, 9.683], [2.529, 9.991, 10.359], [6.803, 7.678, 8.245], [1.872, 5.429, 5.419], [10.202, 9.527, 8.877], [5.679, 7.827, 7.076], [3.112, 0.745, 12.43], [5.149, 3.364, 6.146], [10.038, 2.383, 5.752], [9.385, 9.998, 7.596], [8.171, 4.303, 7.574], [5.798, 0.552, 6.591], [4.293, 2.051, 10.158], [9.48, 3.697, 8.322], [8.848, 3.365, 5.212], [9.75, 1.57, 12.087], [4.233, 8.568, 6.881], [7.11, 9.177, 10.886], [9.5, 2.96, 9.782], [7.244, 10.468, 6.211], [8.555, 5.945, 5.442], [9.135, 7.288, 6.161], [3.065, 3.299, 12.099], [5.381, 2.349, 8.981], [8.223, 7.359, 7.52], [0.26, 7.228, 6.339], [1.817, 6.752, 6.374], [8.934, 8.699, 5.36], [9.901, 0.084, 11.479], [0.92, 1.378, 23.352], [6.509, 4.783, 20.005], [3.515, 3.128, 22.267], [9.76, 8.44, 19.579], [8.763, 6.628, 22.243], [6.15, 2.698, 19.095], [2.398, 4.876, 21.971], [0.881, 7.095, 19.053], [7.643, 4.879, 21.959], [0.592, 1.211, 19.699], [4.885, 3.132, 23.74], [7.328, 10.122, 23.777], [6.18, 1.376, 23.363], [8.909, 10.3, 20.131], [3.516, 6.63, 22.264], [7.779, 1.296, 19.065], [8.761, 10.128, 22.242], [2.072, 3.125, 23.788], [8.842, 4.088, 15.352], [4.498, 1.644, 17.44], [2.173, 8.431, 17.306], [6.18, 4.878, 23.36], [10.13, 3.127, 23.718], [0.924, 4.875, 23.353], [3.691, 9.95, 20.181], [2.383, 5.794, 12.28], [3.621, 3.087, 20.184], [4.925, 1.384, 21.781], [4.925, 8.378, 21.78], [7.329, 6.628, 23.774], [2.07, 6.628, 23.78], [1.278, 6.608, 15.596], [7.644, 8.377, 21.956], [10.172, 1.381, 21.762], [7.668, 8.401, 18.75], [8.592, 3.255, 20.156], [10.173, 8.382, 21.764], [6.182, 0.086, 19.612], [7.787, 4.917, 18.456], [6.181, 8.375, 23.358], [4.927, 3.619, 17.464], [7.328, 3.129, 23.776], [0.924, 8.379, 23.351], [6.138, 4.555, 16.29], [3.513, 10.131, 22.263], [4.884, 10.131, 23.735], [9.869, 8.689, 17.375], [2.069, 10.128, 23.784], [2.614, 8.387, 19.253], [3.169, 6.608, 20.157], [4.394, 1.273, 19.444], [3.026, 4.314, 17.426], [10.131, 6.629, 23.718], [4.884, 6.629, 23.74], [0.928, 9.684, 19.667], [5.843, 8.514, 19.816], [6.392, 6.671, 20.322], [2.777, 4.729, 19.375], [9.764, 1.603, 18.359], [9.741, 4.882, 19.363], [8.761, 3.128, 22.244], [8.011, 5.389, 16.494], [2.397, 1.38, 21.968], [10.172, 4.876, 21.766], [7.64, 7.303, 15.927], [2.399, 8.381, 21.97], [4.923, 4.882, 21.78], [2.329, 1.278, 18.844], [10.128, 10.134, 23.717], [7.644, 1.377, 21.965], [4.888, 4.988, 18.914], [7.973, 8.962, 16.945], [0.672, 7.275, 17.068], [9.948, 5.699, 17.448], [2.376, 0.872, 16.448], [9.114, 6.812, 10.716], [4.56, 8.212, 18.428], [9.097, 6.604, 20.201], [6.206, 4.046, 13.758], [3.939, 7.222, 15.954], [0.95, 3.845, 19.475], [10.084, 6.521, 11.981], [0.939, 4.334, 15.158], [9.278, 1.736, 15.561], [7.22, 7.496, 11.349], [5.891, 10.474, 13.711], [7.6, 0.426, 17.244]]}, "structure_after_r2SCAN": {"cell_angstrom": [10.5, 10.5, 29.0], "elements": "O O O O O Si Si O O O O O O O Si O O Si O O O Si Si Si Si O O Si O O O Si O Si O O O O O O O Si O O O Si O Si O O Si Si O O Si O Si O O Si Si O O O Si O Si O O Si O Si Hf Hf Hf Hf Hf O O O O Hf O O Hf O Hf Hf Hf O O O O Hf O Hf O O O O O O O O O O O O O O O Hf Hf O Hf O Hf O O O Hf O Hf O O O O Hf O Hf O Hf Hf Hf O O O O O O O O O Hf Ti O Tl Ti O O Tl Tl O O Tl Tl O Tl O", "tags": "111011110011111000011110100010110000011011011000010000010010110001100001212121212122212122111222111222212211211212212212111122111111212212212211111111111111111", "positions_angstrom": [[2.769, 8.556, 12.602], [2.287, 7.471, 10.242], [2.203, 4.592, 9.953], [6.349, 4.383, 5.694], [7.036, 8.986, 9.241], [2.961, 7.222, 11.688], [1.943, 4.425, 11.539], [4.56, 7.093, 11.477], [3.03, 7.819, 6.046], [0.044, 4.913, 8.425], [10.287, 0.266, 9.9], [8.187, 3.553, 11.964], [5.888, 10.006, 11.507], [6.072, 5.074, 11.403], [2.292, 9.99, 11.951], [4.617, 9.996, 6.215], [5.6, 1.878, 5.7], [1.66, 4.864, 8.481], [2.139, 3.711, 7.449], [8.264, 5.308, 10.134], [8.51, 9.813, 11.549], [7.27, 4.16, 10.761], [2.445, 8.796, 9.311], [7.954, 4.515, 5.958], [5.923, 6.581, 10.841], [3.749, 8.804, 8.395], [10.024, 2.492, 7.38], [2.183, 3.877, 5.828], [6.637, 3.054, 9.766], [4.959, 3.397, 7.774], [0.688, 9.998, 12.268], [9.636, 3.068, 11.402], [3.728, 3.622, 5.398], [8.817, 10.15, 6.095], [9.662, 0.844, 5.363], [1.021, 2.878, 5.232], [1.15, 9.013, 8.393], [5.288, 2.281, 12.635], [6.072, 6.591, 9.233], [2.187, 6.271, 7.886], [0.395, 4.007, 11.802], [3.978, 2.063, 11.777], [5.723, 0.973, 8.173], [9.659, 8.226, 9.693], [2.548, 10.009, 10.358], [6.803, 7.678, 8.245], [1.872, 5.429, 5.419], [10.202, 9.527, 8.877], [5.679, 7.827, 7.076], [3.138, 0.774, 12.424], [5.149, 3.364, 6.146], [10.038, 2.383, 5.752], [9.385, 9.998, 7.596], [8.171, 4.303, 7.574], [5.798, 0.552, 6.591], [4.242, 2.07, 10.137], [9.48, 3.697, 8.322], [8.848, 3.365, 5.212], [9.805, 1.614, 12.061], [4.233, 8.568, 6.881], [7.1, 9.26, 10.876], [9.438, 2.987, 9.785], [7.244, 10.468, 6.211], [8.555, 5.945, 5.442], [9.135, 7.288, 6.161], [2.923, 3.292, 12.079], [5.365, 2.358, 8.992], [8.223, 7.359, 7.52], [0.26, 7.228, 6.339], [1.817, 6.752, 6.374], [8.934, 8.699, 5.36], [9.924, 0.123, 11.468], [-0.998, 2.659, 23.558], [4.602, 6.095, 20.194], [1.597, 4.409, 22.473], [7.829, 9.684, 19.766], [6.845, 7.909, 22.45], [4.23, 3.965, 19.296], [0.48, 6.158, 22.178], [-1.095, 8.376, 19.259], [5.725, 6.16, 22.165], [-1.37, 2.411, 19.93], [2.968, 4.413, 23.946], [5.41, 11.403, 23.983], [4.262, 2.658, 23.569], [7.046, 11.61, 20.329], [1.598, 7.911, 22.47], [5.851, 2.596, 19.287], [6.843, 11.409, 22.449], [0.154, 4.407, 23.994], [6.907, 5.543, 15.346], [2.577, 2.909, 17.662], [0.264, 9.559, 17.464], [4.262, 6.159, 23.566], [8.212, 4.409, 23.925], [-0.994, 6.156, 23.56], [1.785, 11.203, 20.372], [2.338, 5.838, 12.27], [1.71, 4.378, 20.388], [3.007, 2.665, 21.988], [3.007, 9.659, 21.986], [5.411, 7.909, 23.981], [0.152, 7.909, 23.987], [-0.941, 7.98, 15.604], [5.726, 9.658, 22.162], [8.254, 2.662, 21.968], [5.748, 9.726, 18.955], [6.678, 4.53, 20.362], [8.255, 9.663, 21.97], [4.276, 1.38, 19.835], [5.849, 6.145, 18.608], [4.264, 9.656, 23.565], [3.062, 4.879, 17.625], [5.41, 4.41, 23.983], [-0.994, 9.66, 23.558], [4.258, 5.738, 16.355], [1.595, 11.412, 22.469], [2.966, 11.412, 23.941], [7.938, 9.975, 17.552], [0.151, 11.41, 23.99], [0.673, 9.63, 19.415], [1.248, 7.885, 20.341], [2.464, 2.556, 19.665], [1.166, 5.567, 17.594], [8.213, 7.91, 23.924], [2.966, 7.911, 23.946], [-0.989, 10.922, 19.838], [3.896, 9.818, 20.009], [4.456, 7.972, 20.507], [0.894, 6.006, 19.536], [7.857, 2.925, 18.561], [7.824, 6.177, 19.539], [6.843, 4.41, 22.45], [6.065, 6.695, 16.644], [0.479, 2.661, 22.175], [8.254, 6.157, 21.972], [5.612, 8.595, 16.168], [0.481, 9.663, 22.177], [3.005, 6.164, 21.987], [0.382, 2.553, 19.098], [8.21, 11.415, 23.923], [5.726, 2.658, 22.172], [3.009, 6.264, 19.068], [6.046, 10.264, 17.136], [-1.312, 8.525, 17.18], [7.966, 7.006, 17.644], [0.451, 2.311, 16.688], [9.042, 6.886, 10.795], [2.645, 9.5, 18.598], [7.128, 7.867, 20.402], [4.952, 4.632, 13.953], [2.082, 8.353, 16.22], [-0.949, 5.217, 19.631], [9.861, 6.746, 12.212], [-1.048, 5.759, 14.685], [7.542, 3.046, 15.964], [7.168, 7.586, 11.364], [6.108, 10.873, 13.644], [5.71, 1.738, 17.444]]}, "run_times": ["melt and quench of 2 cells with the learned potential PET-MAD, 64 runs (159 atoms): 1,997 to 5,311 s each on 4 vCPUs (AMD EPYC, Intel Xeon).", "r²SCAN relaxation, 125 runs (159 atoms): 112 to 1,273 s each on 16 vCPUs (AMD EPYC, Intel Xeon).", "HSE06 single point, 4 runs (159 atoms): 459 to 720 s each on 16 vCPUs (AMD EPYC)."]}